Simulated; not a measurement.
{"formula": "LiTl3Pa2Se6", "space_group": "C2/m", "property": "electric field gradients and quadrupole couplings", "method": {"name": "r²SCAN+rVV10", "program": "dft", "known_error": "In our tests on 74 crystals, none a known magnet or with a U, 83 quadrupole couplings lay typically 10% from the measured ones, but small ones can be far off, and in four salts with nearly degenerate d orbitals Fe's Mössbauer splittings were mostly 1.6 to 3 times too large."}, "notes": ["The gradients are for atoms at rest. Vzz is the tensor's principal value of largest size. A coupling is the size of eQVzz/h, for the isotope's tabulated quadrupole moment Q (Stone, IAEA, INDC(NDS)-0833, 2021). A site's number counts its element's sites in the structure's order.", "Spin–orbit coupling is left out, which can move the gradients at and beside Tl and Pa. In our tests it moved some heavy elements' by next to nothing, and Bi's in Bi₂Se₃ by over half.", "We haven't compared a gradient at Tl1 and Tl2 with measurement, so the known error doesn't cover it.", "The gradients are those of the magnetic state, whose order, uneven filling of the orbitals or slight distortion can give a site a gradient or an asymmetry that the structure's symmetry forbids. Where it makes a site's atoms differ, the largest is given. An NQR line leaves out the hyperfine field of that order, which would split it.", "The remaining notes are on the crystal's structure and ground state.", "Few compounds of Pa have been made, so a missing competing phase is likelier than usual.", "A partly filled 5f shell has several states in r²SCAN, and a calculation can end in one that is up to 0.1 eV per atom above the lowest, with another gap and another ranking of the magnetic orders.", "r²SCAN puts the filled 5f levels of protactinium too high and the empty ones too low, so the real gap may be much wider than r²SCAN's.", "The ground state's band edges weren't searched for again with spin–orbit coupling, so its gap with that may be too wide. The ground state's two gaps alone don't show whether spin–orbit coupling has inverted the bands.", "With spin–orbit coupling a gap in r²SCAN+rVV10 is usually too narrow, unless the bands are inverted, so it needn't be nearer the real one than the gap without.", "r²SCAN+rVV10 can choose the wrong magnetic order, or give one to a crystal that really has none."], "caution": "The crystal's structure or ground state is in some doubt; see the notes after the results.", "structure": {"cell": {"a": 19.593, "b": 4.215, "c": 8.996, "beta": 111.03}, "sites": [["Li", "2a", 0, 0, 0], ["Tl", "2c", 0, 0, 0.5], ["Tl", "4i", 0.3442, 0, 0.1734], ["Pa", "4i", 0.34, 0, 0.685], ["Se", "4i", 0.1622, 0, 0.1024], ["Se", "4i", 0.1776, 0, 0.5513], ["Se", "4i", 0.4874, 0, 0.7721]], "relaxed_in": "r²SCAN+rVV10", "starting_structure": "a calculated one from the Alexandria database"}, "values": {"sites": {"Li": {"Vzz_1e21_V_per_m2": 0.054, "asymmetry": 0.16, "Vzz_axis": "towards a neighbouring Se", "isotope": "7Li", "quadrupole_coupling_size_MHz": 0.053, "highest_NQR_line_MHz": 0.026}, "Tl1": {"Vzz_1e21_V_per_m2": 11.8, "asymmetry": 0.58}, "Tl2": {"Vzz_1e21_V_per_m2": -9.46, "asymmetry": 0.4}, "Pa": {"Vzz_1e21_V_per_m2": null}, "Se1": {"Vzz_1e21_V_per_m2": 3.0, "asymmetry": 0.06}, "Se2": {"Vzz_1e21_V_per_m2": 3.54, "asymmetry": 0.2}, "Se3": {"Vzz_1e21_V_per_m2": -5.32, "asymmetry": 0.77}}}, "ground_state": {"method": "r²SCAN+rVV10", "program": "dft", "energy_above_hull_meV_per_atom": 42, "magnetic_order": "antiferromagnetic"}, "notes_on_the_results": {"notes": ["In 10²¹ V/m², Vzz comes out as +9.41 (asymmetry 0.66) at Pa. That isn't given as a value, since the f shell may be partly filled, and this calculation can't be relied on for which of its orbitals are filled.", "The remaining notes are on the crystal's structure and ground state.", "The ground state's moments on protactinium are the spins alone, without the orbital moments that spin–orbit coupling brings. The real moments on protactinium, and their order, may be quite different, or they may vanish.", "Against the structure on which the magnetic orders were first compared, the lowest one's relaxation strains the crystal by up to 2.8% and shifts atoms by up to 0.05 Å."]}, "run_times": {"this_property": ["r²SCAN+rVV10 single point with electric field gradients (24 atoms, 144 k-points, spin-polarised): 33 min on 32 vCPUs (Intel Xeon)."]}}